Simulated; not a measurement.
{"material": "amorphous Ge₅Te₅₂Se₄₃", "nominal_atomic_percent": {"Ge": 5.0, "Se": 43.0, "Te": 52.0}, "how_its_cells_were_made": "A learned potential (a NEP) cooled 6 melts of about 100 atoms (starting temperature 1200 K) at 0.7 K/ps, under 0.3 GPa, and another, PET-MAD, annealed them. VASP, in r²SCAN+rVV10 without spin, then relaxed each glass's atoms and volume at 0 K. The melts were cooled under a load, which was chosen to bring six trial glasses near their measured densities. So fast a quench leaves more disorder than a real glass has, and the composition may really crystallise or unmix.", "cells": 6, "density": {"method": "The volume that VASP's r²SCAN+rVV10 gave after the learned potential's quench.", "known_error": "It was about 4% under the measured density in 32 chalcogenide glasses and films.", "g_per_cm3": 5.14}, "thermal_conductivity": {"method": "Calculated by the harmonic theory of Allen and Feldman, in r²SCAN+rVV10 without spin, by our plane-wave PAW DFT code. That relaxed each cell's atoms again at its volume, to 0.003 eV/Å, and found its force constants by perturbation theory, at 300 eV and Γ. They were interpolated to 4×4×4 wavevectors, with the long-ranged forces of the Born charges. Those forces are left out in cells 1, 2, 3, 5 and 6, where the filled and empty levels at that k-point, which may be a defect's, lie within 0.5 eV, and the levels there are smeared by 0.05 eV. A mode's diffusivity sums its couplings to the others by the heat flux, and we gave that sum's delta function a Gaussian's standard deviation of 0.28 to 0.29 meV, which is four spacings of the lower half of the modes. The modes have Bose–Einstein statistics, and the structure is frozen at every temperature. Anharmonicity, the long free paths of sound waves, any electrons' heat and a film's interfaces are left out.", "known_error": "It usually reads low, and it failed its check on changes. For about 35 chalcogenide glasses and films at room temperature, it gave a median of about 0.75 of the measured value, and 0.6 to 1.15 for eight in ten. Most bulk selenides read about 0.7, as did Ge₂Sb₂Te₅, the best-measured film, while one laboratory's films and two Te-rich glasses mostly read high. It followed the changes among bulk Ge–Ga–Se glasses, but among like tellurides it did worse than assuming none. Other temperatures are unchecked, and many such glasses soften or crystallise below 600 K.", "numerical_tests": "In tests on about ten chalcogenide cells, another k-point moved the value at 300 K by up to 4%, and the recommended 500 eV by about 1% at most. Leaving out the Born charges' forces lowered it by 2 to 6%. VASP's force constants, with our own sum, gave 7% more in one cell. Twice the atoms moved GeSe₂'s by −1 ± 3%.", "cautions": ["Some of these results are doubtful; see the notes after them."], "at_300_k_w_per_m_k": 0.132, "its_standard_error_over_the_cells": 0.002, "by_cell_at_300_k_w_per_m_k": {"1": 0.131, "2": 0.13, "3": 0.13, "4": 0.14, "5": 0.127, "6": 0.132}, "thermal_diffusivity_at_300_k_mm2_per_s": 0.11, "by_temperature_w_per_m_k": {"100 K": 0.125, "150 K": 0.129, "200 K": 0.13, "250 K": 0.131, "300 K": 0.132, "400 K": 0.132, "500 K": 0.132, "600 K": 0.132}, "notes_on_the_results": {"cautions": ["In cells 1 and 4, some interpolated modes away from Γ are imaginary, and are left out.", "In cell 1, halving or doubling the Gaussian changes the value at 300 K by 42%.", "In cell 1, halving or doubling the Gaussian changes the value at 100 K by 44%.", "Cell 4: It had an imaginary mode of 5.2 cm⁻¹ at Γ, and was pushed along that and relaxed again."]}}, "minimum_thermal_conductivity": {"method": "Cahill and Pohl's formula, for comparison, with the speeds of sound from Voigt's averages of VASP's r²SCAN+rVV10 elastic constants. For those a learned potential proposed how the ions follow a strain.", "known_error": "It reads high. For about 35 chalcogenides, the value at 300 K was a median 1.3 times the measured one, and 1.1 to 2.1 for eight in ten. Such cells' Young's moduli average about 14% under the measured ones, so the speeds are probably a little low.", "longitudinal_and_transverse_speeds_km_per_s": [2.04, 1.05], "at_300_k_w_per_m_k": 0.22, "at_high_temperature_w_per_m_k": 0.22}, "thermodynamics": {"method": "Our harmonic sums over the same r²SCAN+rVV10 modes of our DFT code, at constant volume.", "known_error": "They weren't checked against measurements. They leave out anharmonicity, expansion, the glass transition and the configurational entropy.", "heat_capacity_j_per_g_k": {"100 K": 0.19, "150 K": 0.213, "200 K": 0.224, "250 K": 0.229, "300 K": 0.232, "400 K": 0.235, "500 K": 0.237, "600 K": 0.238}, "vibrational_entropy_at_300_k_j_per_k_and_mole_of_atoms": 48.1, "zero_point_energy_mev_per_atom": 20.1}, "vibrations": {"method": "Our sums over the same harmonic r²SCAN+rVV10 modes and Allen–Feldman diffusivities of our DFT code, with the cells pooled. A participation ratio is 1 where all atoms share a mode's energy equally.", "known_error": "They weren't checked against measurements. In four cells of various glasses, VASP's wavenumbers agreed within about 5 cm⁻¹ (root mean square). So small a cell describes the lowest band poorly, and overstates a localised mode's participation ratio.", "columns": ["per cent of the modes", "their mean diffusivity in mm²/s", "per cent of the conductivity at 300 K", "their mean participation ratio at Γ", "per cent of the infrared intensity at Γ, by the Born charges of cell 4"], "by_wavenumber_per_cm": {"0 to 20": [4.3, 0.421, 17.1, 0.41, 2.8], "20 to 40": [13.1, 0.247, 30.2, 0.48, 4.0], "40 to 60": [14.5, 0.169, 22.8, 0.46, 7.0], "60 to 80": [13.8, 0.116, 14.9, 0.42, 8.7], "80 to 100": [11.1, 0.075, 7.6, 0.33, 11.7], "100 to 120": [7.4, 0.045, 3.0, 0.21, 10.5], "120 to 140": [4.2, 0.032, 1.2, 0.11, 12.6], "140 to 160": [5.8, 0.02, 1.0, 0.1, 13.9], "160 to 180": [6.1, 0.018, 1.0, 0.09, 5.1], "180 to 200": [5.7, 0.011, 0.6, 0.08, 4.0], "200 to 220": [5.0, 0.007, 0.3, 0.06, 3.1], "220 to 240": [2.8, 0.004, 0.1, 0.04, 4.7], "240 to 260": [2.2, 0.003, 0.1, 0.04, 5.1], "260 to 280": [2.4, 0.003, 0.1, 0.04, 4.1], "280 to 300": [1.4, 0.001, 0.0, 0.04, 1.9], "300 to 320": [0.2, 0.0, 0.0, 0.03, 0.6]}}, "run_times": ["r²SCAN+rVV10 relaxation, perturbation theory and Allen–Feldman sums in our DFT code, 5 runs (100 atoms): 2,965 to 3,571 s each on 16 vCPUs (AMD EPYC).", "r²SCAN+rVV10 relaxation, perturbation theory with a field and Allen–Feldman sums in our DFT code (100 atoms): 6,722 s on 16 vCPUs (AMD EPYC)."]}